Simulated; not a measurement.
{"formula": "C6H12BNO6", "space_group": "C222_1", "property": "effective masses", "method": {"name": "r²SCAN+rVV10 without spin–orbit coupling or phonons, as the bare bands' conductivity masses, averaged over each edge's carriers at 300 K", "program": "The DFT code and BoltzTraP2 26.3.1"}, "notes": ["A carrier's mass is the harmonic mean over directions.", "The distance to the next band is the least at one k-point, among the states within 0.1 eV of the edge.", "A density-of-states mass gives the effective density of states at 300 K, and can lie under the conductivity mass where a band isn't parabolic.", "Coordinates of k are in the reciprocal axes of the conventional cell.", "The remaining notes are on the crystal's structure and ground state.", "In a crystal of molecules, the gap in r²SCAN+rVV10 was typically 35 to 45% narrower than by G₀W₀ in our tests."], "structure": {"cell": {"a": 9.463, "b": 11.623, "c": 8.174}, "sites": [["C", "8c", 0.1493, 0.1555, 0.1101], ["C", "8c", 0.1756, 0.2167, 0.9487], ["C", "8c", 0.2216, 0.1326, 0.8171], ["H", "8c", 0.01, 0.43, 0.974], ["H", "8c", 0.072, 0.0864, 0.095], ["H", "8c", 0.1067, 0.2169, 0.1977], ["H", "8c", 0.1306, 0.4801, 0.1023], ["H", "8c", 0.2473, 0.1191, 0.1577], ["H", "8c", 0.2423, 0.2177, 0.4641], ["B", "4b", 0, 0.7992, 0.25], ["O", "8c", 0.0504, 0.2673, 0.8855], ["O", "8c", 0.1225, 0.1227, 0.7061], ["O", "8c", 0.1663, 0.4195, 0.3125], ["N", "4a", 0.5715, 0, 0]], "relaxed_in": "r²SCAN+rVV10", "starting_structure": "a measured one from the Crystallography Open Database"}, "values": {"electron_mass_mₑ": 7.2, "electron_masses_by_direction_mₑ": {"along a": 5.1, "along c": 5.3, "along b": 32}, "electron_density_of_states_mass_mₑ": 8.0, "effective_density_of_conduction_states_at_300_K_per_cm3": 5.7e+20, "conduction_bottom_at": "zone-boundary point k = (0, 1, 0)", "distance_to_the_next_conduction_band_eV": 0.0, "hole_mass_mₑ": 9.1, "hole_masses_by_direction_mₑ": {"along c": 5.7, "along a": 9.3, "along b": 23}, "hole_density_of_states_mass_mₑ": 6.5, "effective_density_of_valence_states_at_300_K_per_cm3": 4.2e+20, "valence_top_at": "zone-boundary point k = (0, 1, 0)", "distance_to_the_next_valence_band_eV": 0.02}, "ground_state": {"method": "r²SCAN+rVV10", "program": "dft", "energy_above_hull_meV_per_atom": 119, "magnetic_order": "none"}, "notes_on_the_results": {"notes": ["The remaining notes are on the crystal's structure and ground state.", "Its volume ends 6% smaller than in the measured structure from which it began. The calculation leaves out thermal and zero-point expansion."], "on_the_method": {"known_error": "We have no test on crystals of molecules or on bands as narrow as its electrons' and holes', whose masses depend strongly on the functional, and whose real carriers often hop as small polarons."}}, "run_times": {"this_property": ["r²SCAN+rVV10 single point with band energies, 5 runs (52 atoms, 3×3×3 k-mesh): from 8 s (bands at 16 k-points) to 57 s (bands at 320 k-points) on 16 vCPUs (AMD EPYC), summing to 2.5 min.", "BoltzTraP2, band interpolation and Boltzmann transport (52 atoms, 8 bands, 192 irreducible k-points): 5 s on 4 vCPUs (AMD EPYC).", "Together these used 41 vCPU-minutes."]}}